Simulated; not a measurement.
{"formula": "Hf2N2Se", "space_group": "P6_3/mmc", "property": "point defect", "of": {"defect": "Al on Hf's site"}, "method": {"name": "DD-RSH-CAM supercell at one k-point, with the atoms held where r²SCAN left them after a search in PBEsol, and corrected for its size", "program": "VASP 6.6.1, with our DFT code for the band gap and the permittivities, and pydefect 0.10.1 for the correction", "known_error": "Four deep acceptors' levels were 0.4 to 1.2 eV deeper than measured."}, "notes": ["Charges from +1 to −1 were calculated, in a supercell of 70 atoms whose images lie 9.6 Å apart. There, at one mean-value k-point, away from Γ, VASP relaxed nine defect structures with PBEsol, and then, with r²SCAN, the best at each charge that the defect held. A relaxation stops, often at its first step in the second functional, once it is predicted to gain under 4 meV more in the first or 8 meV in the second, and that gain is counted. One that runs out of steps may have up to 50 meV left. The size correction (after Kumagai and Oba) uses a static permittivity of 18 to 28 by axis."], "caution": "Some of these results are doubtful; see the notes after them.", "values": {"stable_charges": null, "transition_levels": null}, "structure": {"cell": {"a": 3.616, "c": 13.185}, "sites": [["Hf", "4f", "1/3", "2/3", 0.0981], ["N", "4f", "1/3", "2/3", 0.5659], ["Se", "2b", 0, 0, 0.25]], "relaxed_in": "r²SCAN", "starting_structure": "a calculated one from the Open Quantum Materials Database"}, "ground_state": {"method": "r²SCAN", "program": "our DFT code", "energy_above_hull_meV_per_atom": 0, "magnetic_order": "none"}, "notes_on_the_results": {"notes": ["VASP then ran DD-RSH-CAM on two of the defect's structures and on the perfect cell, with the atoms held. Those are the states that were stable in r²SCAN or might become so, and the hybrid hasn't tested any other charge. The valence-band top is the perfect cell's highest level, moved by r²SCAN's step from its k-point to the true top, and the gap of 1.5 eV is DD-RSH-CAM's by our DFT code. These values leave out spin–orbit coupling, which narrows the ground state's gap by 0.04 eV. DD-RSH-CAM's share of exact exchange falls from 100% at short range to 12% at long range, which is the inverse of the crystal's electronic permittivity, and is half way between at 0.3 Å. Where a band edge is made of d levels whose shell isn't full, DD-RSH-CAM's gap can be far too wide: by 1 to 3 eV in the monoxides from MnO to NiO (Liu et al., 2020, J. Phys.: Condens. Matter 32, 015502). In our tests it is 0.7 eV too wide in TiO₂, whose shell is empty, and in LiCoO₂, whose cobalt has no moment, it is 6.5 eV where HSE06 gives 4.2.", "Its levels in DD-RSH-CAM aren't settled, since at a charge of 0 a carrier has a wide orbital, which in so small a cell gains up to 0.2 eV too much by exchange with itself.", "Counting from the valence-band top, the study from r²SCAN's energies, in HSE06's gap of 1.5 eV, has (0/−1) shallow, about 0.014 eV from the valence-band top by a hydrogen-like model.", "These further numbers aren't settled. By DD-RSH-CAM's own states, at 0 and −1, (0/−1) lies 0.05 eV above the valence-band top. The energy of so spread a hole depends on the cell. At its one k-point, the perfect crystal's highest filled level lies 0.39 eV below the valence-band top, and the hole gains up to 0.21 eV by exchange with itself.", "The remaining notes are on the crystal's structure and ground state.", "An estimate puts this formula's other structure higher. It rests on a stored DFT result in VASP's r²SCAN+rVV10, shifted by a fit to the scale of our DFT code's r²SCAN. Only the shift depends on a structure that a learned potential relaxed.", "At its size, the gap in r²SCAN is typically 20 to 40% too narrow, by our tests, and can be under half the real one."]}, "run_times": {"this_property": ["Our DFT code, r²SCAN DFPT permittivity and Born charges with their ground state (10 atoms, 128 k-points, further k-points of its own for the field's response): 15 s on 16 vCPUs (AMD EPYC).", "Our DFT code, RPA@r²SCAN dielectric matrix at one q-point with its ground state (10 atoms, 9 k-points, 1,340 empty bands, 150 eV screening cutoff): 33 s on 16 vCPUs (Intel Xeon).", "Our DFT code, DD-RSH-CAM single point (10 atoms, 128 k-points): 34 s on 16 vCPUs (AMD EPYC).", "Our DFT code, DD-RSH-CAM's screened stand-in single point with band energies (10 atoms, 128 k-points, bands at 1 k-point): 43 s on 16 vCPUs (AMD EPYC).", "Our DFT code, r²SCAN single point (10 atoms, 98 k-points): 5 s on 4 vCPUs (AMD EPYC).", "Our DFT code, HSE06 single point with band energies (10 atoms, 128 k-points, bands at 1 k-point): 47 s on 16 vCPUs (AMD EPYC).", "Our DFT code, r²SCAN single point with band energies (10 atoms, 192 k-points, bands at 4 k-points): 5 s on 4 vCPUs (AMD EPYC).", "Our DFT code, r²SCAN DFPT Γ-point phonons, permittivity and Born charges with their ground state (10 atoms, 128 k-points, further k-points of its own for the field's response): 25 s on 16 vCPUs (AMD EPYC).", "pydefect, finite-size charge corrections, 10 runs: 2 to 4 s each on 4 vCPUs, summing to 23 s.", "Its runs, timed or not, include those on the perfect crystal, and the semilocal search for the defect's structures."]}}